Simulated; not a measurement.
{"formula": "MnN", "space_group": "P-1", "property": "magnetic ground state among collinear orders", "method": {"name": "r²SCAN", "program": "dft", "known_error": "On insulators without a U in our tests, it told rightly whether a magnet has a net moment or is an antiferromagnet in 124 of 135, missed measured ordered moments by 0.4 μB on average, and gave an order to 9 of 22 that really have none. Its competing phases and elements may have used any of our builds. Put on one zero, their energies agreed within 0.13 meV per atom in nine of ten, but about one magnetic run in fifty ended in another state."}, "notes": ["The moments are spins alone, and a site's is that within a sphere whose radius is about 0.4 of its atom's shortest bond.", "A label such as Mn1 counts that element's sites, in the structure's order."], "caution": "Some of these results are doubtful; see the notes after them.", "values": {"magnetic_order": "antiferromagnetic", "kind_of_order_is_decided_in_this_method": true, "net_moment_μB_per_formula_unit": 0.0, "site_moments_μB": {"Mn1": [2.92, -2.92], "Mn2": [3.04, -3.04], "N1": [0.05, -0.05], "N2": [0.03, -0.03]}, "list_of_orders": [{"order": "spins opposed in all of the Mn–Mn pairs at 2.79 Å, half at 2.90 Å, all at 3.01 Å, half at 3.27 Å, none at 3.94 Å and half at 4.05 Å", "energy_meV_per_magnetic_atom": -251}, {"order": "spins opposed in half of the Mn–Mn pairs at 2.79 Å, half at 2.90 Å, all at 3.01 Å, all at 3.27 Å, none at 3.94 Å and none at 4.05 Å", "energy_meV_per_magnetic_atom": -237}, {"order": "the ground state's order (spins opposed in half of the Mn–Mn pairs at 2.79 Å, half at 2.90 Å, half at 3.01 Å, all at 3.27 Å, all at 3.94 Å and half at 4.05 Å)", "energy_meV_per_magnetic_atom": -233}, {"order": "spins opposed in half of the Mn–Mn pairs at 2.79 Å, half at 2.90 Å, half at 3.01 Å, half at 3.27 Å, all at 3.94 Å and all at 4.05 Å", "energy_meV_per_magnetic_atom": -208}, {"order": "parallel spins", "energy_meV_per_magnetic_atom": 0}]}, "structure": {"cell": {"a": 3.914, "b": 5.124, "c": 5.234, "alpha": 85.98, "beta": 68.38, "gamma": 68.37}, "sites": [["Mn", "2i", 0.1248, 0.2082, 0.044], ["Mn", "2i", 0.3137, 0.5757, 0.3141], ["N", "2i", 0.1818, 0.4438, 0.691], ["N", "2i", 0.3627, 0.7981, 0.9773]], "relaxed_in": "r²SCAN", "starting_structure": "a calculated one from the Alexandria database"}, "ground_state": {"method": "r²SCAN", "program": "dft", "energy_above_hull_meV_per_atom": 68}, "notes_on_the_results": {"notes": ["By their coarse meshes of k-points, the list's energies can be several meV off.", "The crystal's relaxation began in space group I4/m with 8 atoms in the primitive cell, and didn't keep that symmetry.", "The crystal lies 68 meV per atom above another structure of this formula, one from the Materials Project in space group Fm-3m.", "Spins are opposed in all of the Mn2–Mn2 pairs at 2.75 Å and in all of the Mn1–Mn1 pairs at 2.78 Å. The pairs that N bridges at over 140° are Mn–N–Mn at 3.91 Å (174°) and 4.00 Å (149°), all opposed; and Mn–N–Mn at 4.08 Å (167°), all parallel.", "This is the lowest state found from 32 collinear starts. The list's distances and energies, per Mn, are from rougher runs with fewer k-points, on one structure from earlier in the search, far from the final one. With the two compared states relaxed and with the full k-points, this state lies 242 meV per Mn below parallel spins. The order that is lowest in the list ends 3.4 meV per Mn above this one. The list leaves out further states, from −206 up. In the list, the states at −237 and 0 are metals.", "Without a U, the gap in r²SCAN of a compound with moments on an open d shell can be several times too narrow."]}}